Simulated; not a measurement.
{"formula": "Co6GeSi", "space_group": "P4/mmm", "property": "Bader charges", "method": {"name": "r²SCAN, with Bader's analysis of the density", "program": "our DFT code", "known_error": "In our tests on over 100 crystals, our DFT code's and VASP's mean charges of an element differed by 0.01 e in the median, and by about 0.3 e at most, in perchlorates, where our DFT code's match a calculation with all the electrons."}, "notes": ["Sites are numbered by element in the order of the structure's list, and are given only where an element's atoms differ by 0.05 e or more.", "A Bader charge is not an oxidation state: in a salt it's usually smaller, and in an alloy it also counts how the atoms share the space.", "Our own script averages the atoms' charges, and gives any maximum of the density on a bond between two like atoms of a non-metal or metalloid to those atoms.", "Electrons between the atoms, as in an electride, count as an atom's unless the density has a maximum there.", "The remaining notes are on the crystal's structure and ground state.", "r²SCAN puts the magnetic metals Cr, Fe and Co too low in energy beside many of their compounds, so one that has been made can seem unstable, most of all where that element is among its competing phases.", "r²SCAN can give a metal moments that are too large, or that the real one lacks, and can choose the wrong order."], "caution": "The crystal's structure or ground state is in some doubt; see the notes after the results.", "values": {"mean_charges_e": {"Co": -0.03, "Ge": -0.06, "Si": 0.22}, "charges_of_unlike_sites_e": {"Co1": 0.17, "Co2": 0.18, "Co3": -0.13}, "mean_basin_volumes_Å3": {"Co": 10.8, "Ge": 13.2, "Si": 11.4}}, "structure": {"cell": {"a": 3.949, "c": 5.741}, "sites": [["Co", "1a", 0, 0, 0], ["Co", "1b", 0, 0, 0.5], ["Co", "4i", 0, 0.5, 0.2598], ["Ge", "1c", 0.5, 0.5, 0], ["Si", "1d", 0.5, 0.5, 0.5]], "relaxed_in": "r²SCAN", "starting_structure": "a guess, made by putting other elements into another crystal's structure, and relaxing or resizing it with learned potentials"}, "ground_state": {"method": "r²SCAN", "program": "our DFT code", "energy_above_hull_meV_per_atom": 40, "magnetic_order": "ferromagnetic"}, "notes_on_the_results": {"notes": ["The remaining notes are on the crystal's structure and ground state.", "The crystal's relaxation moved far from the starting structure."]}, "run_times": {"this_property": ["Our DFT code, r²SCAN single point with Bader charges (8 atoms, 972 k-points, spin-polarised): 18 s on 16 vCPUs (Intel Xeon)."]}}